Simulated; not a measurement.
{"formula": "Mg2Sn", "space_group": "Fm-3m", "property": "point defect", "of": {"defect": "Co on Mg's site"}, "method": {"name": "r²SCAN supercell at one k-point, searched from several starting structures in PBEsol, corrected for its size, and set against HSE06's band edges", "program": "VASP 6.6.1, with our DFT code for the band edges and the permittivity, and pydefect 0.10.1 for the correction", "known_error": "Twenty-nine levels of Ti to Cu, nearly all in tetrahedral semiconductors, were 0.2 eV from measured ones on average, but both in gaps of over 3.5 eV were 0.8 too high; formation energies were 0.5 eV off for Schottky and Frenkel pairs, nearly all in halides, and a like calculation of neutral oxygen vacancies was 0.8 eV off."}, "notes": ["Aligned by the mean electrostatic potential, HSE06's valence-band top lies 0.12 eV below r²SCAN's, and its conduction-band bottom 0.10 eV below r²SCAN's, whose gap is 0.17 eV with the supercell's settings. Unless it is said below, a deep level stays put while those edges move, so its depth changes by that edge's shift.", "Where Co has a partly filled d or f shell, its levels are less sure, since r²SCAN misplaces such a shell.", "Only the nearest neighbours are listed, so longer bonds may be left out.", "The values leave out spin–orbit coupling.", "The remaining notes are on the crystal's structure and ground state.", "With spin–orbit coupling a gap in r²SCAN is usually too narrow, so it needn't be nearer the real one than the gap without."], "caution": "Some of these results are doubtful; see the notes after them.", "values": {"host_band_gap_eV": 0.2, "stable_charges": [0, -1], "further_charges_may_be_stable": true, "transition_levels": [{"charges": "0/-1", "above_valence_band_eV": null, "below_conduction_band_eV": null}], "formation_energy_with_fermi_level_at_valence_band_top_eV": {"0": null, "-1": 1.62}, "formation_energy_with_fermi_level_in_mid_gap_eV": 1.53, "growth_for_these_energies": {"favours_the_defect": "most", "chemical_potentials_from_elements_at_0_K_eV": {"Co": 0.0, "Mg": -0.39}, "in_equilibrium_with": ["elemental Co", "elemental Sn"]}, "unpaired_electrons": {"-1": 2}}, "structure": {"cell": {"a": 6.76}, "sites": [["Mg", "8c", 0.25, 0.25, 0.25], ["Sn", "4a", 0, 0, 0]], "relaxed_in": "r²SCAN", "starting_structure": "a measured one from the Crystallography Open Database"}, "ground_state": {"method": "r²SCAN", "program": "our DFT code", "energy_above_hull_meV_per_atom": 0, "magnetic_order": "none"}, "notes_on_the_results": {"notes": ["Charges from +3 to −1 were calculated, in a supercell of 48 atoms whose images lie 11.7 Å apart. There, at one mean-value k-point, away from Γ, VASP relaxed 26 defect structures with PBEsol, and then, with r²SCAN, the best at each charge that the defect held. A relaxation stops, often at its first step in the second functional, once it is predicted to gain under 4 meV more in the first or 8 meV in the second, and that gain is counted. One that runs out of steps may have up to 50 meV left. The size correction (after Kumagai and Oba) uses a static permittivity of 22.", "The level (0/−1) isn't given: a further hole may well be held like the one before it, but this method can't show how deeply. It isn't known whether the defect can turn positive.", "At a charge of −1, with two unpaired electrons and 97% of the atoms' spin on one Co, it has 4 Sn at 2.83 to 2.93 Å and 6 Mg at 3.28 to 3.33 Å, where Mg had 4 Sn at 2.93 Å and 6 Mg at 3.38 Å.", "These further numbers aren't settled. By r²SCAN's own states, at +3, +2, +1, 0 and −1, (0/−1) lies 0.04 eV inside the valence band.", "These numbers aren't settled, and are only for information. With the Fermi level at the valence-band top, the formation energy came out at 4.45 eV at a charge of +3 and 1.61 eV or less at 0. A bound isn't a run's energy, but that of the next charge with a weakly bound carrier added.", "With the Fermi level at the valence-band top, the formation energy is 2.94 eV at a charge of +2 and 2.29 eV at +1. By these runs those charges are never stable, and in a larger cell the defect may not keep them.", "The remaining notes are on the crystal's structure and ground state.", "In r²SCAN, a gap as narrow as this crystal's is often half the real one, or less."]}, "run_times": {"this_property": ["Our DFT code, r²SCAN single point (3 atoms, 5×5×5 k-mesh): 3 s on 4 vCPUs (Intel Xeon 6975P-C).", "Our DFT code, HSE06 single point with band energies (3 atoms, 6×6×6 k-mesh, bands at 2 k-points): 15 s on 16 vCPUs (Intel Xeon).", "Our DFT code, r²SCAN single point with band energies (3 atoms, 6×6×6 k-mesh, bands at 4 k-points): 3 s on 4 vCPUs (AMD EPYC).", "Our DFT code, r²SCAN DFPT Γ-point phonons, permittivity and Born charges with their ground state (3 atoms, 6×6×6 k-mesh, 9×9×9 k-mesh for the density and further k-points of its own for the field's response): 38 s on 4 vCPUs (AMD EPYC).", "pydefect, finite-size charge corrections, 28 runs: 1 to 5 s each on 4 vCPUs (AMD EPYC), summing to 73 s.", "Its runs, timed or not, include those on the perfect crystal, and any on an element, but not those behind its hull of competing phases."]}}